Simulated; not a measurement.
{"formula": "CaPd2F11", "space_group": "I4/mcm", "property": "surface energy and work function", "of": {"face": "(1 0 0)", "termination": "F, with 2 F at 0.31 Å and Pd at 1.29 Å beneath it as cut"}, "method": {"name": "r²SCAN on a slab", "program": "dft", "known_error": "In our r²SCAN tests on four faces of Fe and Ni, work functions were 0.25 to 1.0 eV too low, and Fe's mean surface energy matched measurement; other magnets' are untested."}, "notes": ["The slab was started in the crystal's magnetic order, and no other was tried at the face.", "The surface stress is rough: in our test on one face of a metal, it went from 0.8 to 1.9 N/m with the mesh and the thickness.", "The cut isn't flat, but goes round some atoms.", "The cut breaks 8.9 Ca–F (2.38 Å) bonds per nm², for the two new faces together.", "The slab is bare and stoichiometric. A learned potential (PET-OMat) chose its cut and starting positions, from which r²SCAN relaxed it. A reconstruction may have been missed, and no other thickness was tried.", "The remaining notes are on the crystal's structure and ground state.", "Without a U, r²SCAN can turn an insulating oxide or halide with moments into a metal.", "r²SCAN can give a metal moments that are too large, or that the real one lacks, and can choose the wrong order."], "caution": "Some of these results are doubtful; see the notes after them.", "structure": {"cell": {"a": 8.757, "c": 10.24}, "sites": [["Ca", "4a", 0, 0, 0.25], ["Pd", "8h", 0.162, 0.662, 0], ["F", "4d", 0, 0.5, 0], ["F", "8h", 0.309, 0.809, 0], ["F", "32m", 0.0568, 0.2261, 0.3692]], "relaxed_in": "r²SCAN", "starting_structure": "a calculated one from the Alexandria database", "slab": {"atoms": 84, "thickness_A": 13.1, "surface_cell": {"a": 8.76, "b": 10.24, "gamma": 90.0}}}, "values": {"surface_energy_J_per_m2": 0.23, "work_function_eV": 9.54, "tensile_surface_stress_averaged_over_directions_N_per_m": 0.3, "outer_atoms_move_out_from_slab_middle_A": {"F": 0.07}}, "ground_state": {"method": "r²SCAN", "program": "dft", "energy_above_hull_meV_per_atom": 31, "magnetic_order": "ferromagnetic", "kind_of_order_is_decided_in_this_method": false}, "notes_on_the_results": {"notes": ["The work function lies outside the usual range, so it may be wrong.", "The atoms of so soft a crystal can stay where the learned potential left them, with forces under the limit, so the outer atoms' moves are unsure.", "Another cut of this face gives 0.26 J/m².", "The remaining notes are on the crystal's structure and ground state.", "The magnetic order is undecided, since the lowest states are too close to rank with confidence.", "The ground state's Fermi level lies about 0.2 eV below a gap of about 1.6 eV, with 2 holes between them for every 28 atoms."]}, "run_times": {"this_property": ["The learned potential PET-OMat, first guess at the structure, which DFT may not use (28 atoms): 11 s on 4 vCPUs (Intel Xeon).", "The learned potential PET-OMat, screening and relaxations of candidate slabs, 4 runs: from 3.9 min (at most 96 atoms, 1 face) to 8.8 min (at most 96 atoms, 6 faces) on 16 vCPUs, summing to 26 min.", "r²SCAN relaxation in a fixed cell, 4 runs (spin-polarised, cell with vacuum): from 3.0 min (84 atoms, 20 k-points, 5 steps) to 12 min (84 atoms, 20 k-points, 7 steps) on 16 vCPUs (Intel Xeon), summing to 25 min.", "r²SCAN single point, 7 runs (spin-polarised): from 2.9 min (28 atoms, 595 k-points) to 12 min (84 atoms, 42 k-points, cell with vacuum) on 16 vCPUs (Intel Xeon), summing to 38 min.", "Together these used 24 vCPU-hours.", "These runs were for 4 cuts of its faces together."]}}